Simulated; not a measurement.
{"defect": "interstitial Zn", "place": "4.8 Å into the amorphous Al₂O₃ from interface 2, amorphous InGa₃Zn₂O₈ over amorphous Al₂O₃", "stack": "amorphous Al₂O₃ on amorphous InGa₃Zn₂O₈", "series": ["interstitial Zn in a stack of amorphous Al₂O₃ on amorphous InGa₃Zn₂O₈, by its depth at interface 2, amorphous InGa₃Zn₂O₈ over amorphous Al₂O₃"], "model": "The clean cell has 270 atoms and is 11.0 × 11.0 Å in the plane. It repeats 14 Å of amorphous InGa₃Zn₂O₈ and 11 Å of amorphous Al₂O₃, with no vacuum. The periodic stack has 14 Å of amorphous InGa₃Zn₂O₈ and 11 Å of amorphous Al₂O₃, with two abrupt interfaces and no hydrogen. Both glasses were melted and quenched together, with walls to keep their cations from mixing, on the learned potential NEP89, and then annealed on the learned potential PET-MAD, while a restraint kept the layers from polarising along the normal. This one was chosen from 8 that r²SCAN relaxed, by their energies, gaps, built-in fields and odd coordinations. It was quenched as InGaZnO₄, and Ga then replaced half of the In, evenly in depth and on the sites with fewer neighbours. r²SCAN aged it by keeping whichever of 1022 local disturbances lowered it, and relaxed its atoms and its period at a fixed area. The glass rearranged on that replacement, with atoms moving by up to 2.2 Å, so a site may have other neighbours than in the InGaZnO₄ stack. It is one model of many possible local structures.", "method": "Plane-wave PAW DFT in our DFT code, with waves that fade out about a cutoff of 510 eV and end at 561, the one k-point (¼, ¼, ¼) and 0.01 eV of Gaussian smearing. The meta-GGA r²SCAN and the screened hybrid HSE06 each relaxed all the atoms, at a fixed lattice. The learned potential PET-MAD, which knows no charge, relaxed 82 starts near this site and proposed 32 forms. Rough neutral single points, and then the relaxed states' orbitals, suggested which charges could be stable with the Fermi level between about 0.0 and 4.5 eV on HSE06's scale below. No charge past ±4 was tried, nor past ±2 in a cell that differs from the clean one only by an O atom or an added H. r²SCAN relaxed the likeliest forms, and some that were built by rule, with the charge +2, +1 or 0. In each charge that it held, it also relaxed any new form among the lowest two that another learned potential found from those forms and 32 or more distortions. That search had two rounds, whose starts and forms are counted together, repeats included. The second had more and other distortions, and handed up to twice as many forms to r²SCAN. HSE06 relaxed the lowest of them and further starts, with the charge +2 or +1. Each charge's lowest state was then solved again, in every functional, with a free spin and a search for lower electronic states. A charge counts only if it stays at the defect. Its periodic images are removed by this study's own solution of Komsa and Pasquarello's model, with a Gaussian charge and a fitted dipole between layers of calculated permittivity, lined up at the far atoms. As a check, HSE06 relaxed each state again in a cell of twice the area, without that search. A layer's band edges are calculated apart, in the same functional on a k-mesh, and lined up by the potential at its inner atoms. They are the bulk material's, and lack a thin layer's confinement, though a monolayer's are those of the lone sheet. A crystal's have r²SCAN's shift from spin–orbit coupling, which nothing else has, and a glass's lie in the tails of its bands. No energy has vibrations or temperature.", "known_errors": "Against 10 measured levels of dangling bonds at Si and SiC under SiO₂, HSE06 was 0.58 eV off on average (28% of the gap). That failed our check, as it did no better between like cases than predicting no change. On Si its +1/0 levels were on average 0.31 eV too low (28%), and its 0/−1 levels 0.13 eV too high (12%). On SiC those of a C adatom over a second-layer C, which may not be the measured centre, were 2.01 eV too high (62%). Against 46 measured levels of main-group defects in bulk crystals, placed in the middle of such stacks' channels, HSE06 gave a value for 43, and was 0.13 eV off on average (7% of the gap). That missed our marks, but beat predicting no change between like cases. Against 24 measured levels of transition metals placed likewise, HSE06 was 0.18 eV off on average (13% of the gap). That passed our check. Against 9 measured levels in insulators, which are less surely assigned, HSE06 gave a value for 7, and was 0.54 eV off on average (8% of the insulator's calculated gap), mostly too low. That missed our marks, but beat predicting no change between like cases. Against 36 measured valence offsets at insulators, HSE06 was 0.73 eV off on average (36% of their size), mostly too low. That missed our marks, but beat predicting no change between like cases. HSE06's isotropic hyperfine couplings were a median of 22% from 9 measured ones. That missed our marks, but beat predicting no change between like cases. A 4×4 k-mesh moved r²SCAN's formation energies of seven defects by up to 0.03 eV (about 1%) in a stack on Si that is 12 Å wide, and a Si vacancy's by 0.18 eV (about 5%) in one of 11 Å. The search for forms had one round unless the method says two, and it can miss a lower one, above all in a glass. After one round, a harder search put some charge over 0.1 eV lower in r²SCAN in 18 of 70 random defects, by 0.55 eV on average (19% of those formation energies) and up to 1.3. After two, a third round did so in 8 of 50 others, by 0.47 eV on average (23% of those formation energies) and up to 1.0. A state with fewer than two unpaired electrons had our DFT code's light search for lower electronic states, and its standard one lowered none of 180 such states. In 139 defects, VASP's r²SCAN levels on the same structures differed by 0.02 eV on average (0.8% of the first layer's HSE06 gap).", "notes": ["None of the other charges that were tried gave HSE06 a deep level in that range. This cell can't show a shallow level.", "The defect may have further levels in its own layer's wider gap, since a charge whose orbital lies in the bands of amorphous InGa₃Zn₂O₈ can't be kept on it here.", "In HSE06 the valence band of amorphous Al₂O₃ reaches into the gap of amorphous InGa₃Zn₂O₈, to 0.29 eV, so a level or a Fermi level under that lies in that band.", "In the cell of twice the area, the stack rearranged far from the defect in charge +2, so that gives no check."], "conventions": "Edges, levels and orbitals count from each functional's own valence edge of amorphous InGa₃Zn₂O₈, where that layer comes nearest to the defect. A formation energy has the Fermi level there, and exchanges atoms with hcp Zn. A solid element has its r²SCAN structure, a dense k-mesh, and no spin unless it's Cr, Mn, Fe, Co or Ni. A hybrid's energy for a metal is a doubtful zero, as the program often warned there of an unstable state, and its search lowered Co and Ni by 0.1 to 0.3 eV an atom. Atoms keep their numbers in the clean stack. The near atoms' places count from the defect's centre, with z across the layers. Each is at its periodic image nearest that, so a bond may cross the cell's edge. An IAO charge is an atom's charge in our DFT code's intrinsic atomic orbitals.", "band_edges_eV": {"HSE06": {"amorphous InGa₃Zn₂O₈": {"valence": 0.0, "conduction": 2.86}, "amorphous Al₂O₃": {"valence": 0.29, "conduction": 5.73}}, "HISS": {"amorphous InGa₃Zn₂O₈": {"valence": 0.0, "conduction": 3.81}, "amorphous Al₂O₃": {"valence": 0.25, "conduction": 6.76}}, "TASK": {"amorphous InGa₃Zn₂O₈": {"valence": 0.0, "conduction": 2.71}, "amorphous Al₂O₃": {"valence": 0.19, "conduction": 6.31}}, "r²SCAN": {"amorphous InGa₃Zn₂O₈": {"valence": 0.0, "conduction": 1.71}, "amorphous Al₂O₃": {"valence": 0.25, "conduction": 4.62}}}, "lowest held charges as the Fermi level rises through the gap of amorphous InGa₃Zn₂O₈": {"HSE06": ["+2"], "HISS": ["+2"], "TASK": ["+2"], "r²SCAN": ["+2"]}, "charge_states": [{"charge": "+2", "formation_energy_eV": {"HSE06": -5.98, "HISS": -7.45, "r²SCAN": -4.2}, "in_HSE06": {"net_spin_moment_mu_B": 0, "atoms": [{"atom": "Zn271", "bonds_angstrom": {"O251": 1.903, "O212": 1.918, "O107": 1.93, "O220": 2.264}, "bond_angles_degrees": [81.1, 92.8, 99.8, 115.7, 123.9, 147.9], "iao_charge": 1.56}, {"atom": "Ga25", "bonds_angstrom": {"O225": 1.869, "O117": 1.869, "O106": 1.895, "O122": 1.955}, "bond_angles_degrees": [87.7, 89.0, 90.2, 96.8, 149.3, 172.4], "iao_charge": 1.21, "iao_charge_in_the_clean_stack": 1.15}, {"atom": "O229", "bonds_angstrom": {"Al188": 1.842, "Al171": 1.854, "Al172": 1.922}, "bond_angles_degrees": [96.1, 97.5, 97.8], "iao_charge": -0.9, "iao_charge_in_the_clean_stack": -0.83}, {"atom": "O124", "bonds_angstrom": {"Al173": 1.73, "Al190": 1.77, "Al144": 1.902}, "bond_angles_degrees": [97.8, 99.7, 130.6], "iao_charge": -0.91, "iao_charge_in_the_clean_stack": -0.91}, {"atom": "Al152", "bonds_angstrom": {"O201": 1.782, "O197": 1.786, "O267": 1.798, "O99": 1.832}, "bond_angles_degrees": [100.5, 101.6, 106.9, 110.3, 117.2, 117.5], "iao_charge": 1.36, "iao_charge_in_the_clean_stack": 1.33}, {"atom": "Al146", "bonds_angstrom": {"O225": 1.766, "O115": 1.808, "O133": 1.809, "O113": 1.81}, "bond_angles_degrees": [82.6, 98.6, 104.5, 106.3, 108.3, 151.3], "iao_charge": 1.4, "iao_charge_in_the_clean_stack": 1.35}, {"atom": "O213", "bonds_angstrom": {"Al167": 1.738, "Al189": 1.867, "Al186": 1.905}, "bond_angles_degrees": [94.9, 118.1, 120.0], "iao_charge": -0.89, "iao_charge_in_the_clean_stack": -0.85}, {"atom": "Al159", "bonds_angstrom": {"O86": 1.757, "O251": 1.788, "O219": 1.79, "O71": 1.811}, "bond_angles_degrees": [88.8, 102.4, 104.9, 114.6, 121.4, 123.1], "iao_charge": 1.33, "iao_charge_in_the_clean_stack": 1.33}], "new_bonds_angstrom": {"Ga3–O103": 2.2, "O107–Zn271": 1.93, "O124–Al144": 1.9, "Al162–O239": 1.87, "Al188–O229": 1.84, "O212–Zn271": 1.92, "O220–Zn271": 2.26, "O251–Zn271": 1.9}, "broken_bonds_angstrom": {"Ga25–O229": 3.08, "O124–Al152": 2.78, "Al146–O213": 2.92, "Al159–O249": 2.55, "Al162–O212": 2.87, "Al165–O251": 2.85}, "largest_move_of_a_host_atom_angstrom": {"within 5 Å": 1.01, "beyond": 0.63}, "included_correction_for_periodic_images_eV": 0.3, "near_atoms_angstrom": {"Zn271": [0.0, 0.0, 0.0], "O251": [-1.32, -0.33, 1.33], "O212": [-0.25, 1.9, 0.09], "O107": [1.86, -0.06, -0.51], "O220": [-0.2, -1.21, -1.9], "O201": [0.94, -2.52, 0.37], "Al188": [1.47, -0.32, -2.38], "O228": [0.93, 1.54, -2.35], "Al165": [-0.62, 2.41, 1.69], "Al167": [-0.05, -2.82, -1.05], "Al144": [2.94, 0.7, 0.82], "Al156": [-0.08, 2.81, -1.43], "O269": [1.88, 1.89, 1.69], "Al190": [2.55, -1.86, -0.16], "Al159": [-3.05, -0.35, 0.91], "O124": [2.79, -1.09, 1.42], "Al187": [-1.17, -1.15, 2.9], "O71": [-3.51, 0.75, -0.45], "O99": [0.46, -1.83, 3.22], "Al152": [1.0, -3.13, 2.04], "O219": [-3.83, -1.7, 0.03], "O229": [1.13, -0.21, -4.19], "Al171": [0.35, 1.47, -4.19], "O86": [-3.8, 0.36, 2.33], "O213": [0.73, -4.0, -2.06], "O267": [-0.44, -4.21, 2.08], "Al173": [4.13, -1.15, 2.51], "Al186": [2.47, -3.59, -2.72], "O122": [-1.54, -1.8, -4.73], "O197": [2.41, -4.12, 2.51], "Al172": [2.9, 0.32, -4.7], "Al189": [1.22, 5.34, -1.35], "O133": [1.93, -3.52, -4.48], "Al146": [0.33, -4.24, -4.94], "Ga25": [-0.58, -1.5, -6.4], "O115": [-1.28, -4.94, -4.51], "O225": [0.02, -3.27, -6.38], "O106": [-1.75, -0.18, -7.1], "O113": [0.67, 5.06, -5.45], "O117": [0.54, -1.17, -7.86]}}, "higher_forms_without_the_electronic_search": {"HSE06": [{"eV_higher": 0.07, "net_spin_moment_mu_B": 0, "new_bonds_angstrom": {"Ga3–O103": 2.25, "O107–Zn271": 1.97, "Al162–O239": 1.89, "Al188–O229": 1.84, "O212–Zn271": 1.93, "O220–Zn271": 2.24, "O251–Zn271": 1.9}, "broken_bonds_angstrom": {"Ga25–O229": 3.05, "Al146–O213": 2.79, "Al162–O212": 2.86, "Al165–O251": 2.86}}], "r²SCAN": [{"eV_higher": 0.09, "net_spin_moment_mu_B": 0, "new_bonds_angstrom": {"Ga3–O103": 2.25, "O107–Zn271": 1.96, "Al162–O239": 1.9, "Al188–O229": 1.84, "O212–Zn271": 1.93, "O220–Zn271": 2.24, "O251–Zn271": 1.9}, "broken_bonds_angstrom": {"Ga25–O229": 3.04, "Al146–O213": 2.77, "Al162–O212": 2.87, "Al165–O251": 2.85}}, {"eV_higher": 0.15, "net_spin_moment_mu_B": 0, "new_bonds_angstrom": {"Ga3–O103": 2.19, "O97–Al187": 1.93, "O107–Zn271": 1.93, "O124–Al144": 1.95, "Al162–O239": 1.89, "Al188–O229": 1.86, "Al190–O211": 1.94, "O212–Zn271": 1.93, "O220–Zn271": 2.2, "O251–Zn271": 1.9}, "broken_bonds_angstrom": {"Ga25–O229": 3.06, "O124–Al152": 2.53, "Al145–O211": 2.77, "Al146–O213": 2.93, "Al162–O212": 2.83, "Al165–O251": 2.74, "Al187–O249": 2.84}}, {"eV_higher": 0.45, "net_spin_moment_mu_B": 0, "new_bonds_angstrom": {"O82–Al176": 2.15, "O107–Zn271": 1.96, "Al188–O229": 1.88, "O212–Zn271": 1.97, "O251–Zn271": 1.93}, "broken_bonds_angstrom": {"Ga25–O229": 2.82, "O82–Al149": 2.69, "Al146–O213": 2.55, "Al162–O212": 2.62, "Al165–O251": 2.83}}]}}], "charges_tried_and_not_held": {"HSE06": {"+1": "an electron lay in the stack's own empty states, wholly or in part"}, "r²SCAN": {"+1": "an electron lay in the stack's own empty states, wholly or in part", "0": "an electron lay in the stack's own empty states, wholly or in part"}}, "agreement_of_the_functionals": {"formation_energies_of_one_sign": "1 of 1"}, "run_times": ["r²SCAN relaxation in our DFT code, 12 runs (270 to 271 atoms): 85 to 743 s each on 16 vCPUs (AMD EPYC, AMD EPYC 9755, Intel Xeon, Intel Xeon 6975P-C).", "search of the defect's forms with the learned potential PET-MAD, 2 runs (271 atoms): 473 to 703 s each on 16 vCPUs (AMD EPYC).", "r²SCAN single point with a search for lower states in our DFT code, 2 runs (270 to 271 atoms): 137 to 157 s each on 16 vCPUs (AMD EPYC).", "r²SCAN rough single points on the proposed forms in our DFT code, 5 runs (271 atoms): 154 to 216 s each on 16 vCPUs (AMD EPYC 9755, Intel Xeon).", "relaxations with a learned potential, and not DFT, 2 runs (271 atoms): 10 to 18 s each on one shared H100.", "HSE06 relaxation in our DFT code, 2 runs (270 to 540 atoms): 25 to 29 s each on one H200.", "HSE06 single point with a search for lower states in our DFT code (270 atoms): 588 s on 32 vCPUs (AMD EPYC).", "HSE06 relaxation in our DFT code, 2 runs (271 atoms): 301 to 511 s each on 16 vCPUs (AMD EPYC).", "HSE06 relaxation in our DFT code (271 atoms): 554 s on 32 vCPUs (AMD EPYC).", "HSE06 single point with a search for lower states in our DFT code (271 atoms): 37 s on one H100.", "HISS single point with a search for lower states in our DFT code (271 atoms): 57 s on one H100.", "HISS single point with a search for lower states in our DFT code (270 atoms): 559 s on 32 vCPUs (AMD EPYC).", "TASK single point with a search for lower states in our DFT code (271 atoms): 14 s on one H100.", "TASK single point with a search for lower states in our DFT code (270 atoms): 145 s on 16 vCPUs (AMD EPYC).", "r²SCAN relaxation in our DFT code (270 atoms): 20 s on one H100.", "HSE06 relaxation in our DFT code (541 atoms): 48 s on one H100."]}